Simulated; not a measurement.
{"formula": "Mg6Pd10Cu", "space_group": "P-31m", "property": "electric field gradients and quadrupole couplings", "method": {"name": "r²SCAN", "program": "our DFT code", "known_error": "In our tests on 74 crystals, 83 quadrupole couplings of various elements lay typically 10% from the measured ones, and within 25% four times in five, though small ones can be far off."}, "notes": ["The gradients are for atoms at rest. Vzz is the tensor's principal value of largest size. A coupling is the size of eQVzz/h, for the isotope's tabulated quadrupole moment Q (Stone, IAEA, INDC(NDS)-0833, 2021). A site's number counts its element's sites in the structure's order."], "caution": "Some of these results are doubtful; see the notes after them.", "structure": {"cell": {"a": 7.516, "c": 5.388}, "sites": [["Mg", "6k", 0.3769, 0, 0.2184], ["Pd", "2c", "1/3", "2/3", 0], ["Pd", "2d", "1/3", "2/3", 0.5], ["Pd", "6k", 0.2744, 0, 0.698], ["Cu", "1a", 0, 0, 0]], "relaxed_in": "r²SCAN", "starting_structure": "a calculated one from the Alexandria database"}, "values": {"sites": {"Mg": {"Vzz_1e21_V_per_m2": 0.58, "asymmetry": 0.21, "isotope": "25Mg", "quadrupole_coupling_size_MHz": 2.79, "highest_NQR_line_MHz": 0.831}, "Pd1": {"Vzz_1e21_V_per_m2": -9.18, "asymmetry": 0.0, "isotope": "105Pd", "quadrupole_coupling_size_MHz": 146, "highest_NQR_line_MHz": 43.9}, "Pd2": {"Vzz_1e21_V_per_m2": -4.52, "asymmetry": 0.0, "isotope": "105Pd", "quadrupole_coupling_size_MHz": 72.2, "highest_NQR_line_MHz": 21.7}, "Pd3": {"Vzz_1e21_V_per_m2": -0.39, "asymmetry": 0.67, "isotope": "105Pd", "quadrupole_coupling_size_MHz": 6.3, "highest_NQR_line_MHz": 1.76}, "Cu": {"Vzz_1e21_V_per_m2": -0.28, "asymmetry": 0.0, "Vzz_axis": "along c", "isotope": "63Cu", "quadrupole_coupling_size_MHz": 1.49, "highest_NQR_line_MHz": 0.747}}}, "ground_state": {"method": "r²SCAN", "program": "our DFT code", "energy_above_hull_meV_per_atom": 104, "magnetic_order": "none"}, "notes_on_the_results": {"notes": ["By Löwdin's projections, Cu's d orbitals hold 9.82 electrons, and dxy + dx²−y² − (dxz + dyz)/2 − dz² is 0.00, with z along the axis of Vzz. These counts move charge from anions to cations, so they compare only between sites with like neighbours, and to about 0.03 electron. A positive imbalance makes Vzz more positive, but uneven p orbitals, which aren't counted, often outweigh it.", "The gradient at Pd1, Pd2 and Pd3 is what is left of large parts that cancel. In our repeats of gradients over 0.3 × 10²¹ V/m² that passed our other checks, our DFT code's and VASP's sizes differed by over a quarter at 3 of 36 sites of Pd and 12 of 55 of Pt.", "At Mg, Pd1, Pd2 and Pd3, a coarser mesh of k-points may change the gradient by up to a quarter, or by 0.04 × 10²¹ V/m² where it is small."]}, "run_times": {"this_property": ["Our DFT code, r²SCAN single point with electric field gradients, 2 runs (17 atoms): 11 s (768 k-points) and 24 s (441 k-points) on 16 vCPUs.", "Our DFT code, r²SCAN single point (17 atoms, 441 k-points): 27 s on 16 vCPUs (Intel Xeon).", "Together these used 17 vCPU-minutes."]}}